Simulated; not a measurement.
{"formula": "C8H7NO6", "space_group": "P2_1/m", "property": "Bader charges", "method": {"name": "r²SCAN+rVV10, with Bader's analysis of the density", "program": "our DFT code", "known_error": "In our tests on over 100 crystals, our DFT code's and VASP's mean charges of an element differed by 0.01 e in the median, and by about 0.3 e at most, in perchlorates, where our DFT code's match a calculation with all the electrons."}, "notes": ["Sites are numbered by element in the order of the structure's list, and are given only where an element's atoms differ by 0.05 e or more.", "A Bader charge is not an oxidation state: in a salt it's usually smaller, and in an alloy it also counts how the atoms share the space.", "Our own script averages the atoms' charges, and gives any maximum of the density on a bond between two like atoms of a non-metal or metalloid to those atoms.", "The remaining notes are on the crystal's structure and ground state.", "In a crystal of molecules, the gap in r²SCAN+rVV10 was typically 35 to 45% narrower than by G₀W₀ in our tests."], "structure": {"cell": {"a": 8.412, "b": 5.686, "c": 8.686, "beta": 101.04}, "sites": [["C", "2e", 0.0133, 0.25, 0.2296], ["C", "2e", 0.2417, 0.25, 0.8328], ["C", "2e", 0.4067, 0.25, 0.7939], ["C", "2e", 0.4288, 0.25, 0.6387], ["C", "2e", 0.5411, 0.25, 0.9134], ["C", "2e", 0.5846, 0.25, 0.6081], ["C", "2e", 0.7153, 0.25, 0.7321], ["C", "2e", 0.8646, 0.25, 0.3099], ["H", "2e", 0.0189, 0.25, 0.4994], ["H", "2e", 0.1307, 0.25, 0.0137], ["H", "2e", 0.3242, 0.25, 0.5435], ["H", "2e", 0.535, 0.25, 0.0362], ["H", "2e", 0.6067, 0.25, 0.4893], ["H", "2e", 0.7909, 0.25, 0.9712], ["H", "2e", 0.8402, 0.25, 0.7181], ["O", "2e", 0.1185, 0.25, 0.7312], ["O", "2e", 0.1478, 0.25, 0.3167], ["O", "2e", 0.2449, 0.25, 0.9836], ["O", "2e", 0.7253, 0.25, 0.2398], ["O", "2e", 0.9008, 0.25, 0.4643], ["O", "2e", 0.981, 0.25, 0.0805], ["N", "2e", 0.6897, 0.25, 0.8795]], "relaxed_in": "r²SCAN+rVV10", "starting_structure": "a measured one from the Crystallography Open Database"}, "values": {"mean_charges_e": {"C": 0.79, "H": 0.36, "O": -1.24, "N": -1.37}, "charges_of_unlike_sites_e": {"C1": 1.79, "C2": 1.73, "C3": 0.04, "C4": -0.02, "C5": 0.5, "C6": 0.03, "C7": 0.52, "C8": 1.69, "H1": 0.65, "H2": 0.67, "H3": 0.16, "H4": 0.18, "H5": 0.13, "H6": 0.56, "H7": 0.19, "O1": -1.25, "O2": -1.25, "O3": -1.24, "O4": -1.25, "O5": -1.2, "O6": -1.26}, "mean_basin_volumes_Å3": {"C": 8.0, "H": 3.7, "O": 16.2, "N": 13.1}}, "ground_state": {"method": "r²SCAN+rVV10", "program": "our DFT code", "energy_above_hull_meV_per_atom": 172, "magnetic_order": "none"}, "notes_on_the_results": {"notes": ["The basins leave out 2% of the cell, where the density is under 0.001 electrons per bohr³.", "The remaining notes are on the crystal's structure and ground state.", "Its volume ends 7% smaller than in the measured structure from which it began. The calculation leaves out thermal and zero-point expansion."]}, "run_times": {"this_property": ["Our DFT code, r²SCAN+rVV10 single point with Bader charges (44 atoms, 120 k-points): 21 s on 16 vCPUs (AMD EPYC)."]}}